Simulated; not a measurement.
{"series": "on hydroxylated anatase TiO₂(001), with 4.7 terminal OH per nm²: TiCp(NMe₂)₃ binds at O–H and loses L as HL", "what_changes": "which ligand L reacts", "about": "These values are gathered from the members' own records, and the series may have further members that aren't given here. A pair of members is compared in the methods that have both. The methods disagree on it if two put it in opposite orders, each by more than any stated margin, and it's otherwise too close to tell if one is within that margin. Signs are counted likewise. A percentage is null where the mean size is within the margin. Agreement between methods doesn't show that they're right.", "quantities": [{"quantity": "the reaction energy, in eV", "methods_and_checks": ["Plane-wave PAW DFT on slabs in the DFT code, with no zero-point terms. A learned potential proposed the structures, r²SCAN+rVV10 converged them, and any other method is a single point on those. This sort of step missed our check against measurements. Against 4 measured apparent activation energies, of silanes with silica's OH and of water with Al–CH₃, with zero-point terms added, r²SCAN+rVV10 was off by 0.27 eV on average (31% of their mean size), and too low in 2. On the same structures the error was 0.26 eV (30%) in HSE06-D3(BJ), 0.28 eV (33%) in rev-vdW-DF2, 0.48 eV (56%) in RPBE. Of 5 differences over 0.3 eV between those cases, r²SCAN+rVV10 had the right sign in 3, and was off by 0.45 eV (55%) on average. One reference was measured in supercritical CO₂, and one is our slope through two measured rates. No barrier of a metal precursor, or on a nitride, was checked. As a rough test of energies, one molecule's ligand exchanges in r²SCAN+rVV10 released this share of a whole cycle's measured heat, which includes the film's condensation: 72% for Al₂O₃. RPBE has no dispersion term, so can put a state that dispersion binds, as it does a large adsorbed molecule, far too high. The methods' agreement is therefore also counted without it."], "members": [{"member": "Cp", "note": "Its own record lists a doubt.", "r²SCAN+rVV10": -0.97, "HSE06-D3(BJ)": -1.19, "rev-vdW-DF2": -0.93, "RPBE": -0.51}, {"member": "NMe₂", "note": "Its own record lists a doubt.", "r²SCAN+rVV10": -1.75, "HSE06-D3(BJ)": -1.89, "rev-vdW-DF2": -1.53, "RPBE": -0.54}], "agreement": {"margin": 0.03, "all methods but RPBE": {"on_each_member's_sign": {"agree": 2, "disagree": 0}, "on_each_pair's_order": {"agree": 1, "disagree": 0}}, "all methods": {"on_each_member's_sign": {"agree": 2, "disagree": 0}, "on_each_pair's_order": {"agree": 0, "disagree": 0, "too_close_to_tell": 1}}, "HSE06-D3(BJ) against r²SCAN+rVV10": {"on_each_member's_sign": {"agree": 2, "disagree": 0}, "on_each_pair's_order": {"agree": 1, "disagree": 0}, "mean_difference": -0.18, "mean_absolute_difference_as_percent_of_the_mean_size": 13.2, "mean_absolute_difference_in_changes_between_members_as_percent_of_their_mean_size": 10.3}, "rev-vdW-DF2 against r²SCAN+rVV10": {"on_each_member's_sign": {"agree": 2, "disagree": 0}, "on_each_pair's_order": {"agree": 1, "disagree": 0}, "mean_difference": 0.13, "mean_absolute_difference_as_percent_of_the_mean_size": 9.6, "mean_absolute_difference_in_changes_between_members_as_percent_of_their_mean_size": 23.1}, "RPBE against r²SCAN+rVV10": {"on_each_member's_sign": {"agree": 2, "disagree": 0}, "on_each_pair's_order": {"agree": 0, "disagree": 0, "too_close_to_tell": 1}, "mean_difference": 0.835, "mean_absolute_difference_as_percent_of_the_mean_size": 61.4, "mean_absolute_difference_in_changes_between_members_as_percent_of_their_mean_size": 96.2}}}]}